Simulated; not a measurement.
{"formula": "Tl3Pu2HfS6", "space_group": "C2/m", "property": "band gap", "method": {"name": "HSE06, without phonons or spin–orbit coupling", "program": "The DFT code, with its own PAW data", "known_error": "We have no test on such magnets, and in our tests on four magnetic dioxides of actinides HSE06 missed the measured gap by 0.3 eV on average."}, "notes": ["Spin–orbit coupling, which is left out, may narrow or close this gap.", "In our tests on 202 insulators with thallium, it took 0.15 eV off the gap in the median, and up to 1.0.", "HSE06 with spin–orbit coupling isn't set up here for magnets.", "The remaining notes are on the crystal's structure and ground state.", "A partly filled 5f shell has several states in r²SCAN, and a calculation can end in one that is up to 0.1 eV per atom above the lowest, with another gap and another ranking of the magnetic orders. In our tests, r²SCAN's volumes for metals with moments on plutonium ran from 6% too small to 10% too large.", "The ground state's moments on plutonium are the spins alone, without the orbital moments that spin–orbit coupling brings. The real moments on plutonium, and their order, may be quite different, and in many such metals they vanish.", "DFT can miss strong correlation in the 5f bands of plutonium, so the real states at the Fermi level may be quite different.", "r²SCAN+rVV10 can give a metal moments that are too large, or that the real one lacks, and can choose the wrong order."], "caution": "The crystal's structure or ground state is in some doubt; see the notes after the results.", "values": {"band_gap_eV": 0.43, "gap_type": null, "least_direct_gap_eV": null, "band_gap_with_spin_orbit_eV": null}, "structure": {"cell": {"a": 6.896, "b": 11.963, "c": 7.745, "beta": 107.17}, "sites": [["Tl", "2a", 0, 0, 0], ["Tl", "4g", 0, 0.3272, 0], ["Pu", "4h", 0, 0.1653, 0.5], ["Hf", "2d", 0, 0.5, 0.5], ["S", "4i", 0.2615, 0, 0.7046], ["S", "8j", 0.2187, 0.3465, 0.6953]], "relaxed_in": "r²SCAN+rVV10", "starting_structure": "a calculated one from the Alexandria database"}, "ground_state": {"method": "r²SCAN+rVV10", "program": "dft", "energy_above_hull_meV_per_atom": 47, "band_gap_eV": 0.0, "band_gap_with_spin_orbit_eV": 0.0, "magnetic_order": "ferromagnetic", "kind_of_order_is_decided_in_this_method": false}, "notes_on_the_results": {"notes": ["By itself the majority spin has a gap of 0.43 eV, and the minority spin one of 2.20.", "The band edges were sought over the whole zone, but the least direct gap wasn't.", "HSE06's state is the lowest that the DFT code found in a search among other orbitals, spin states and valences, in the ground state's cell and magnetic order.", "It lies 4.7 meV per atom below the state that HSE06 reaches without a search, which has no gap.", "Atoms of Pu whose moments are alike in size in r²SCAN+rVV10, at about 4.93 μB, have from 4.91 to 5.33 μB in it.", "Its electrons have less symmetry than the structure, which wasn't relaxed in that state.", "A distortion would probably widen the gap.", "The search can miss a lower state, and doesn't try orders of the charges or orbitals that need a larger cell.", "The gap is from a k-mesh of 48 points, and is 3% wider on one of 144.", "The remaining notes are on the crystal's structure and ground state.", "The magnetic order is undecided, since the lowest states are too close to rank with confidence."]}, "run_times": {"this_property": ["HSE06 single point (12 atoms, 48 k-points, spin-polarised): 2.5 min on 16 vCPUs (Intel Xeon).", "HSE06 search for a lower state of the electrons (12 atoms, 48 k-points, spin-polarised): 22 min on 16 vCPUs (Intel Xeon).", "HSE06 single point with a search for the band edges (12 atoms, 48 k-points, spin-polarised): 52 s on 16 vCPUs (Intel Xeon).", "HSE06 single point with a search for the band edges, on a denser k-mesh (12 atoms, 144 k-points, spin-polarised): 2.9 min on 16 vCPUs (Intel Xeon).", "Together these used 7.5 vCPU-hours."]}}